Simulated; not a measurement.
{"formula": "RuAsP", "space_group": "Pmn2_1", "property": "phonon spectrum", "method": {"name": "harmonic phonons by finite displacements in r²SCAN", "program": "The DFT code for the forces and phonopy 4.13 for the interpolation, with our own scripts for the force constants and sums", "known_error": "In our tests of r²SCAN on insulators without moments, the highest optical frequency at Γ, without any longitudinal shift, was typically 1.3% from the measured one (91 crystals) and the entropy at 298 K 1.2% (62), with nine in ten within about 6 and 4%, but one soft polar mode was 30% too low."}, "notes": ["The force constants are from frozen waves at 10 distinct wavevectors, on a superlattice that is at least 11 Å across.", "The LO–TO splitting is from Born charges and ε∞ found by perturbation theory with r²SCAN.", "The optical frequencies at Γ are without the shift of the longitudinal modes.", "The sums over the modes are given whether or not the crystal survives to each temperature, and leave out anharmonicity and thermal expansion.", "An instability between the calculated wavevectors could be missed, as could a weak one to a uniform strain.", "The Debye temperature is that of a Debye spectrum with the same mean frequency, and can lie far from the usual one, which rests on the sound waves.", "The dispersion's lines are in the reciprocal axes of the conventional cell, and run from Γ up to the wave that doubles the primitive cell. A point with * is interpolated, which is least sure for the lowest branches, and can make a real mode imaginary. At ζ = 0 the longitudinal modes have their shift for that direction.", "Wavevectors q are in the reciprocal axes of the conventional cell."], "structure": {"cell": {"a": 2.947, "b": 5.284, "c": 6.049}, "sites": [["Ru", "2a", 0, 0.2332, 0], ["As", "2a", 0, 0.4119, 0.3769], ["P", "2a", 0, 0.0772, 0.6367]], "relaxed_in": "r²SCAN", "starting_structure": "a calculated one from the Open Quantum Materials Database"}, "values": {"has_imaginary_modes": false, "highest_frequency_cm-1": 466, "optical_frequencies_at_gamma_cm-1": [139, 176, 178, 189, 204, 226, 229, 253, 272, 274, 282, 367, 396, 403, 449], "highest_longitudinal_frequency_at_gamma_cm-1": 466, "frequencies_at_zone_boundary_cm-1": {"q = (0, 0, 1/2)": [94, 94, 118, 118, 175, 175, 180, 180, 217, 217, 272, 272, 283, 283, 386, 386, 437, 437], "q = (1/2, 1/2, 0)": [108, 108, 164, 164, 217, 217, 240, 240, 254, 254, 283, 283, 354, 354, 366, 366, 409, 409], "q = (0, 1/2, 0)": [121, 133, 133, 136, 142, 185, 189, 194, 202, 218, 255, 271, 281, 294, 380, 402, 403, 462], "q = (0, 1/2, 1/2)": [127, 127, 141, 141, 170, 170, 179, 179, 225, 225, 270, 270, 270, 270, 395, 395, 427, 427], "q = (1/2, 0, 0)": [138, 138, 202, 202, 216, 216, 228, 228, 255, 255, 272, 272, 350, 350, 367, 367, 407, 407], "q = (1/2, 1/2, 1/2)": [140, 140, 168, 168, 209, 209, 226, 226, 254, 254, 280, 280, 348, 348, 380, 380, 411, 411], "q = (1/2, 0, 1/2)": [171, 171, 190, 190, 209, 209, 229, 229, 256, 256, 276, 276, 342, 342, 375, 375, 408, 408]}, "dispersion_cm-1": {"(ζ, 0, 0)": {"ζ = 0": [0, 0, 0, 139, 178, 189, 198, 204, 226, 229, 253, 272, 274, 364, 367, 396, 403, 449], "ζ = 1/8*": [49, 65, 89, 157, 185, 203, 206, 211, 227, 227, 266, 269, 277, 365, 366, 396, 398, 444], "ζ = 1/4*": [90, 116, 159, 184, 200, 200, 226, 229, 238, 238, 262, 265, 308, 363, 366, 388, 398, 431], "ζ = 3/8*": [120, 141, 198, 199, 202, 210, 224, 235, 251, 256, 261, 270, 335, 359, 364, 375, 401, 417], "ζ = 1/2": [138, 138, 202, 202, 216, 216, 228, 228, 255, 255, 272, 272, 350, 350, 367, 367, 407, 407]}, "(0, ζ, 0)": {"ζ = 0": [0, 0, 0, 139, 176, 178, 189, 208, 226, 231, 253, 272, 282, 306, 367, 396, 410, 466], "ζ = 1/8*": [35, 37, 55, 139, 173, 180, 189, 201, 226, 230, 253, 272, 282, 305, 369, 396, 409, 465], "ζ = 1/4*": [69, 73, 107, 140, 165, 183, 188, 191, 224, 225, 254, 271, 281, 301, 374, 398, 407, 464], "ζ = 3/8*": [100, 105, 141, 146, 151, 168, 192, 194, 214, 220, 255, 271, 281, 297, 379, 401, 404, 462], "ζ = 1/2": [121, 133, 133, 136, 142, 185, 189, 194, 202, 218, 255, 271, 281, 294, 380, 402, 403, 462]}, "(0, 0, ζ)": {"ζ = 0": [0, 0, 0, 139, 176, 180, 189, 204, 229, 234, 253, 274, 282, 283, 373, 403, 413, 449], "ζ = 1/8*": [24, 34, 52, 136, 175, 176, 186, 204, 227, 233, 255, 275, 281, 283, 375, 401, 414, 449], "ζ = 1/4*": [47, 65, 100, 129, 165, 175, 181, 203, 221, 229, 260, 278, 279, 283, 379, 397, 420, 447], "ζ = 3/8*": [71, 93, 114, 130, 158, 175, 177, 198, 215, 223, 266, 276, 281, 284, 383, 391, 428, 443], "ζ = 1/2": [94, 94, 118, 118, 175, 175, 180, 180, 217, 217, 272, 272, 283, 283, 386, 386, 437, 437]}}, "density_of_states": {"bin_width_cm-1": 25, "percent_of_modes": [0, 0, 1, 1, 4, 7, 8, 11, 11, 8, 13, 5, 2, 5, 4, 8, 8, 3, 1]}, "mean_frequency_cm-1": 258, "mean_frequency_by_element_cm-1": {"Ru": 217, "As": 210, "P": 346}, "debye_temperature_of_the_mean_frequency_K": 495, "widest_gap_cm-1": 0, "zero_point_energy_meV_per_atom": 47.9, "vibrational_free_energy_meV_per_atom": {"50 K": 48, "100 K": 46, "200 K": 36, "298 K": 16, "600 K": -84, "1000 K": -274}, "vibrational_entropy_J_per_K_mol_atoms": {"50 K": 0.8, "100 K": 4.9, "200 K": 15.0, "298 K": 23.1, "600 K": 39.3, "1000 K": 51.7}, "isochoric_heat_capacity_J_per_K_mol_atoms": {"50 K": 2.6, "100 K": 10.0, "200 K": 18.6, "298 K": 21.7, "600 K": 24.1, "1000 K": 24.6}, "isochoric_specific_heat_at_298_K_J_per_g_K": 0.315, "mean_on_site_force_constant_N_per_m": {"Ru": 307, "As": 215, "P": 231}, "rms_displacement_along_one_axis_at_298_K_Å": {"Ru": 0.049, "As": 0.058, "P": 0.059}, "rms_displacement_along_one_axis_at_0_K_Å": {"Ru": 0.029, "As": 0.035, "P": 0.042}, "rms_displacement_by_axis_at_298_K_Å": {"Ru": {"a": 0.048, "b": 0.051, "c": 0.049}, "As": {"a": 0.063, "b": 0.054, "c": 0.056}, "P": {"a": 0.063, "b": 0.056, "c": 0.058}}}, "ground_state": {"method": "r²SCAN", "program": "dft", "energy_above_hull_meV_per_atom": 6, "magnetic_order": "none"}, "notes_on_the_results": {"notes": ["The zone's boundary is listed only where a wave doubles the cell. The softest mode there has 54% of its kinetic energy on As, 36% on Ru and 10% on P, and moves the atoms mostly along a. As moves furthest.", "The spectrum has no gap wider than 6 cm⁻¹.", "The remaining notes are on the crystal's structure and ground state.", "At its size, the gap in r²SCAN is typically 20 to 40% too narrow, by our tests, and can be under half the real one."]}, "run_times": {"this_property": ["r²SCAN single point, 15 runs (6 atoms, 576 k-points): 21 to 36 s each on 4 vCPUs (AMD EPYC), summing to 7.4 min.", "r²SCAN single point, 57 runs: from 11 s (12 atoms, 288 k-points) to 48 s (24 atoms, 144 k-points) on 16 vCPUs, summing to 24 min.", "r²SCAN DFPT permittivity and Born charges with their ground state (6 atoms, 270 k-points, further k-points of its own for the field's response): 30 s on 16 vCPUs (AMD EPYC).", "phonopy, phonon spectrum and thermal properties from given force constants (6 atoms): 2 s on 4 vCPUs (AMD EPYC).", "phonopy, phonon density of states from given force constants (6 atoms): 2 s on 4 vCPUs (AMD EPYC).", "phonopy, phonon dispersion from given force constants (6 atoms): 1 s on 4 vCPUs (AMD EPYC).", "Together these used 7.0 vCPU-hours."]}}